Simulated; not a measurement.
{"formula": "Y3CSb", "space_group": "P4/mbm", "property": "electric field gradients and quadrupole couplings", "method": {"name": "r²SCAN", "program": "dft", "known_error": "In our tests on 74 crystals, 83 quadrupole couplings of various elements lay typically 10% from the measured ones, and within 25% four times in five, though small ones can be far off."}, "notes": ["The gradients are for atoms at rest. Vzz is the tensor's principal value of largest size. A coupling is the size of eQVzz/h, for the isotope's tabulated quadrupole moment Q (Stone, IAEA, INDC(NDS)-0833, 2021). A site's number counts its element's sites in the structure's order.", "Spin–orbit coupling is left out, which can move the gradients at and beside Sb. In our tests it moved some heavy elements' by next to nothing, and Bi's in Bi₂Se₃ by over half."], "caution": "Some of these results are doubtful; see the notes after them.", "values": {"sites": {"Y1": {"Vzz_1e21_V_per_m2": -24.9, "asymmetry": 0.0}, "Y2": {"Vzz_1e21_V_per_m2": -23.2, "asymmetry": 0.07}, "C": {"Vzz_1e21_V_per_m2": 0.17, "asymmetry": 0.0}, "Sb": {"Vzz_1e21_V_per_m2": 8.69, "asymmetry": 0.17, "Vzz_axis": "at right angles to c", "isotope": "121Sb", "quadrupole_coupling_size_MHz": 114, "highest_NQR_line_MHz": 34.0}}}, "structure": {"cell": {"a": 6.855, "c": 4.926}, "sites": [["Y", "2a", 0, 0, 0], ["Y", "4h", 0.213, 0.713, 0.5], ["C", "2b", 0, 0, 0.5], ["Sb", "2d", 0, 0.5, 0]], "relaxed_in": "r²SCAN", "starting_structure": "a calculated one from the Alexandria database"}, "ground_state": {"method": "r²SCAN", "program": "dft", "energy_above_hull_meV_per_atom": 46, "magnetic_order": "none"}, "notes_on_the_results": {"notes": ["By Löwdin's projections, Sb's p orbital along the axis of Vzz holds 1.25 electrons, and the two across it 1.29 each on average. These counts move charge from anions to cations, so they compare only between sites with like neighbours, and to about 0.03 electron. In our tests an imbalance of under 0.2 electron followed the gradient poorly.", "At Y1, Y2 and C, a coarser mesh of k-points may change the gradient by up to a quarter, or by 0.04 × 10²¹ V/m² where it is small.", "The remaining notes are on the crystal's structure and ground state.", "The crystal lies 46 meV per atom above another structure of this formula, one from OQMD in space group Cmcm."]}, "run_times": {"this_property": ["r²SCAN single point with electric field gradients (10 atoms, 1,764 k-points): 15 s on 16 vCPUs (AMD EPYC).", "r²SCAN single point with electric field gradients (10 atoms, 784 k-points): 24 s on 4 vCPUs (AMD EPYC).", "r²SCAN single point (10 atoms, 350 k-points): 20 s on 4 vCPUs (AMD EPYC).", "Together these used 6.9 vCPU-minutes."]}}